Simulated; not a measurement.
{"formula": "ErIrSi", "space_group": "Pnma", "property": "surface energy and work function", "of": {"face": "(1 0 0)", "termination": "half a plane of Er, with Ir at 1.07 Å beneath it as cut"}, "method": {"name": "r²SCAN on a slab", "program": "our DFT code", "known_error": "In our r²SCAN tests, work functions were 0.2 eV too low on average and up to 0.7 (37 faces of 16 crystals), and five elements' mean surface energies within 21% of measurement; compounds' are untested."}, "notes": ["The surface stress is rough: in our test on one face of a metal, it went from 0.8 to 1.9 N/m with the mesh and the thickness.", "The cut leaves half of one plane on each side, and a face that ends in a whole plane can have very different values.", "The cut breaks 19.4 Er–Ir (2.98 to 3.25 Å), 19.4 Er–Si (2.90 to 2.98 Å), 12.9 Er–Er (3.48 to 3.51 Å) and 6.5 Ir–Si (2.46 Å) bonds per nm², for the two new faces together.", "The slab is bare and stoichiometric. A learned potential (PET-OMat) chose its cut and starting positions, from which r²SCAN relaxed it. A reconstruction may have been missed, and no other thickness was tried.", "The values leave out spin–orbit coupling.", "The remaining notes are on the crystal's structure and ground state.", "Er is calculated as trivalent, with its 4f electrons held in the core, so their moment and levels are left out. Its PAW file is pslibrary's, regenerated with an added f projector that was set by agreement with VASP.", "The ground state's values with spin–orbit coupling are our DFT code's without it, plus the changes that VASP finds in r²SCAN, since our DFT code can't add it with our PAW files that hold 4f electrons in the core."], "structure": {"cell": {"a": 6.773, "b": 4.192, "c": 7.372}, "sites": [["Er", "4c", 0.0017, 0.25, 0.188], ["Ir", "4c", 0.1569, 0.25, 0.566], ["Si", "4c", 0.2976, 0.25, 0.8891]], "relaxed_in": "r²SCAN", "starting_structure": "a measured one from the Crystallography Open Database", "slab": {"atoms": 24, "thickness_A": 13.5, "surface_cell": {"a": 4.19, "b": 7.37, "gamma": 90.0}}}, "values": {"surface_energy_J_per_m2": 1.83, "work_function_eV": 2.59, "tensile_surface_stress_averaged_over_directions_N_per_m": 2.5, "outer_atoms_move_out_from_slab_middle_A": {"Er": -0.2}}, "ground_state": {"method": "r²SCAN", "program": "our DFT code", "energy_above_hull_meV_per_atom": 0, "magnetic_order_without_4f_moments": "none"}, "notes_on_the_results": {"notes": ["Another cut of this face gives 1.95 J/m², as the mean of its two sides."]}, "run_times": {"this_property": ["The learned potential PET-OMat, first guess at the structure, which DFT may not use (12 atoms): 10 s on 4 vCPUs (AMD EPYC).", "The learned potential PET-OMat, screening and relaxations of candidate slabs, 3 runs (at most 112 atoms): from 33 s (1 face) to 3.4 min (14 faces) on 16 vCPUs, summing to 4.8 min.", "Our DFT code, r²SCAN relaxation in a fixed cell, 4 runs (cell with vacuum): from 26 s (24 atoms, 45 k-points, 5 steps) to 55 s (24 atoms, 45 k-points, 7 steps) on 16 vCPUs (AMD EPYC), summing to 2.9 min.", "Our DFT code, r²SCAN single point, 7 runs: from 16 s (12 atoms, 936 k-points) to 54 s (24 atoms, 104 k-points, cell with vacuum) on 16 vCPUs (AMD EPYC), summing to 4.0 min.", "Together these used 3.1 vCPU-hours.", "These runs were for 4 cuts of its faces together."]}}